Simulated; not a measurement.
{"formula": "Rh2S3", "space_group": "Pbcn", "property": "a U for most anions' p and metals' d shells, and the gap", "method": {"name": "ACBN0, starting from the crystal as relaxed in r²SCAN", "program": "Octopus 16.4; Quantum ESPRESSO 7.5", "run_in": "PBEsol+U by ACBN0", "as_run": ["Octopus calculated a U, less its J, for each shell below, from its own orbitals and occupations by ACBN0, self-consistently in PBEsol, without spin or spin–orbit coupling and with no atom moved."], "by_quantity": ["band gap: PBEsol with ACBN0's U's"], "in_general": "ACBN0 gives most anions' p shells and most metals' filled or filling d shells a U, from their Hartree–Fock energy, self-consistently in PBEsol without spin–orbit coupling. Its orbitals aren't orthogonalised, which can change gaps by 1 eV. A magnet starts from its ground state's order, and its orbitals' states aren't searched. On 67 crystals, four magnetic, our tests missed measured gaps by 0.5 eV on average, and by up to 2.4. Octopus calculates the U's and the bands, and Quantum ESPRESSO checks the gap with the same U's. Our own scripts read the gaps from them."}, "notes": ["Octopus calculated a U, less its J, for each shell below, from its own orbitals and occupations by ACBN0, self-consistently in PBEsol, without spin or spin–orbit coupling and with no atom moved.", "The band edges were sought on the k-mesh, and at the ground state's own edges and nearest valleys."], "values": {"band_gap_by_ACBN0_in_eV": 0.47, "mean_U_of_the_most_electronegative_anion's_p_shell_by_ACBN0_in_eV": 2.5}, "structure": {"cell": {"a": 8.513, "b": 6.005, "c": 6.163}, "sites": [["Rh", "8d", 0.1064, 0.2487, 0.0327], ["S", "4c", 0, 0.548, 0.25], ["S", "8d", 0.1515, 0.1092, 0.3935]], "relaxed_in": "r²SCAN", "starting_structure": "a measured one from the Crystallography Open Database"}, "notes_on_the_results": {"notes": ["Hubbard U: Rh 4d 3.89, S1 3p 2.63 and S2 3p 2.37 eV. No other shell gets one. A state counts towards a U by its share on that shell, so the U is smaller, often by half, where the shell's band mixes with another.", "Band gap: those U's give 0.47 eV (Quantum ESPRESSO, which checks it, gives 0.46 eV). It is direct. In plain PBEsol, on the same structure, the gap is 0.21 eV."]}, "run_times": {"this_calculation": ["Octopus, PBEsol ACBN0 self-consistent DFT+U ground state with a second run without U (20 atoms, 32 k-points, 36×36×50 real-space grid): 61 min on 16 vCPUs (AMD EPYC)."]}}